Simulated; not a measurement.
{"defect": "a dangling bond on O, backed by one Si", "passivant": "H", "place": "3.4 Å into the amorphous SiO₂ from interface 2, Si(001) under SiO₂", "stack": "SiO₂ on Si(001) (model 4)", "series": ["H on the dangling bonds in a stack of SiO₂ on Si(001) (model 4)"], "model": "The clean cell has 280 atoms and is 11.5 × 11.5 Å in the plane. It repeats 18 Å of Si and 16 Å of amorphous SiO₂, with no vacuum. In the plane the Si has r²SCAN's lattice constant (a = 5.444 Å). The film is one small, fully bonded network of about 2.2 g/cm³, which stands in for the glass. The channel's atoms with one, two and three bonds to O number 1, 5 and 6 at interface 1, and 3, 2 and 6 at interface 2. The cell is one of 48 networks that were annealed by switching bonds under a model of springs, with six H atoms on chosen sorts of site. The learned potential PET-MAD relaxed the lowest, and r²SCAN chose among eight for a low energy, a clean gap, a small field in the channel and a usual density. The cell was aged until 47 anneals and pushes with PET-MAD proposed nothing that r²SCAN put 0.01 eV lower. r²SCAN then relaxed its atoms and its period. A real interface has many local structures, and this is only one.", "method": "Plane-wave PAW DFT in our DFT code, with waves that fade out about a cutoff of 510 eV and end at 561, the one k-point (¼, ¼, ¼) and 0.01 eV of Gaussian smearing. The meta-GGA r²SCAN and the screened hybrid HSE06 each relaxed all the atoms, at a fixed lattice. The learned potential PET-MAD, which knows no charge, relaxed 21 starts of the bare defect and 13 with the passivant, and proposed their forms. Rough neutral single points, and then the relaxed states' orbitals, suggested which charges could be stable with the Fermi level between about -1.6 and 2.7 eV on HSE06's scale below. No charge past ±4 was tried, nor past ±2 in a cell that differs from the clean one only by an O atom or an added H. r²SCAN relaxed the likeliest forms, and any that were built by rule, with the charge 0 or −1 when bare and 0 with the passivant. In each charge that the passivated one held, it also relaxed any new form among the lowest two that another learned potential found from those forms and 32 or more distortions. For the bare neutral, HSE06 also had three starts with the O pushed 0.45 Å aside. HSE06 relaxed the lowest of them, and further starts. Each charge's lowest state was then solved again with a free spin and a search for lower electronic states. A charge counts only if it stays at the defect, and its periodic images are removed by this study's own solution of Komsa and Pasquarello's model for layered dielectrics. The single points are only of the charges that HSE06 holds. So small a cell can't show a shallow level. A layer's band edges are calculated apart, in the same functional on a k-mesh, and lined up by the potential at its inner atoms. They are the bulk material's, and lack a thin layer's confinement, though a monolayer's are those of the lone sheet. A crystal's have r²SCAN's shift from spin–orbit coupling, which nothing else has, and a glass's lie in the tails of its bands. No energy has vibrations or temperature.", "known_errors": "Against 10 measured activation energies of H₂'s reaction with dangling bonds and of the H's loss, with zero-point terms, HSE06 was 0.35 eV off on average (16% of their size). That missed our marks, but beat predicting no change between like cases. The others' mean misses were: HISS 0.36 eV (17%), r²SCAN 0.39 eV (18%). At the Si and Ge of a channel, its barriers counted from H₂ in the gas were on average 0.33 eV too low (21%), and its energies to free an H atom 0.48 eV too high (18%). Some of the measured barriers count from H₂ dissolved in the oxide, which could move that first error by 0.1 eV (6%) either way. Those are all in Si, SiGe, SiC or SiO₂, and no other material's, passivant's or step's energy was checked. r²SCAN's anharmonic X–H stretches were on average 2.6% from 12 measured ones, some of them on free surfaces. That failed our check, as it did no better between like cases than predicting no change. Against 10 measured levels of dangling bonds at Si and SiC under SiO₂, HSE06 was 0.58 eV off on average (28% of the gap). That failed our check, as it did no better between like cases than predicting no change. On Si its +1/0 levels were on average 0.31 eV too low (28%), and its 0/−1 levels 0.13 eV too high (12%). On SiC those of a C adatom over a second-layer C, which may not be the measured centre, were 2.01 eV too high (62%). Against 46 measured levels of main-group defects in bulk crystals, placed in the middle of such stacks' channels, HSE06 gave a value for 43, and was 0.13 eV off on average (7% of the gap). That missed our marks, but beat predicting no change between like cases. Against 24 measured levels of transition metals placed likewise, HSE06 was 0.18 eV off on average (13% of the gap). That passed our check. Against 9 measured levels in insulators, which are less surely assigned, HSE06 gave a value for 7, and was 0.54 eV off on average (8% of the insulator's calculated gap), mostly too low. That missed our marks, but beat predicting no change between like cases. Against 36 measured valence offsets at insulators, HSE06 was 0.73 eV off on average (36% of their size), mostly too low. That missed our marks, but beat predicting no change between like cases. HSE06's isotropic hyperfine couplings were a median of 22% from 9 measured ones. That missed our marks, but beat predicting no change between like cases. This stack's HSE06 barrier for holes from Si into amorphous SiO₂, as a mean over its interfaces, is 0.81 eV (18%) under the median of 4 laboratories' measurements. This stack's HSE06 barrier for electrons from the valence edge of Si into amorphous SiO₂, as a mean over its interfaces, is 0.43 eV (10%) under the median of 2 laboratories' measurements. A 4×4 k-mesh moved r²SCAN's formation energies of seven defects by up to 0.03 eV (about 1%) in a stack on Si that is 12 Å wide, and a Si vacancy's by 0.18 eV (about 5%) in one of 11 Å. The search for forms had one round unless the method says two, and it can miss a lower one, above all in a glass. After one round, a harder search put some charge over 0.1 eV lower in r²SCAN in 18 of 70 random defects, by 0.55 eV on average (19% of those formation energies) and up to 1.3. After two, a third round did so in 8 of 50 others, by 0.47 eV on average (23% of those formation energies) and up to 1.0. A state with fewer than two unpaired electrons had our DFT code's light search for lower electronic states, and its standard one lowered none of 180 such states. In 139 defects, VASP's r²SCAN levels on the same structures differed by 0.02 eV on average (0.8% of the first layer's HSE06 gap). In 73 cases drawn at random, a wider search from another seed found a passivated form over 0.1 eV lower in r²SCAN for 21, by up to 3.44 eV (74% of its binding energy). In 69 cases, VASP's r²SCAN binding energy on the same structures differed by 0.03 eV on average (0.5%).", "notes": ["The passivated site is the clean stack's own, which was built round this H.", "In each charge the search preferred forms in which the passivant stays as a cap on that atom. One with other bonds can be lower.", "The lone interstitial: In HSE06's charge +1 it brings the new bond O129–H281. In HSE06's charge −1 it brings the new bond Si160–H281.", "Bare: The defect may have further levels in its own layer's wider gap, since a charge whose orbital lies in the bands of Si can't be kept on it here.", "Bare: At a level outside the gap of Si, one of the two charges would in time give its carrier to those bands. It stays at the defect here, since this thin cell's gap is wider or its own atoms hold it.", "With the passivant: No other charge was run, as no form had an orbital at the defect that could take one in that range. This cell can't show a shallow level.", "With the passivant: The defect may have further levels in its own layer's wider gap, since a charge whose orbital lies in the bands of Si can't be kept on it here.", "Bare: In a separate study, in a cell of twice the area, charge 0 didn't stay at the defect or gave no result, so it may be bound only by the small cell."], "conventions": "Edges, levels and orbitals count from each functional's own valence edge of Si, where that layer comes nearest to the bare defect, though a lone interstitial inside that layer counts from the edge at its own place. A built-in field makes that edge vary with depth, which moves any energy that changes the charge. A binding energy is what it takes to remove the passivant, and a reaction energy is negative where passivation gives energy off. An energy at an edge or at mid-gap has the Fermi level there in Si, and each defect in its lowest held charge. Atoms keep their numbers in the clean stack, added ones follow those, and z runs across the layers. Each near atom is at its periodic image nearest the defect, so a bond may cross the cell's edge. An IAO charge is an atom's charge in our DFT code's intrinsic atomic orbitals.", "band_edges_eV": {"HSE06": {"Si": {"valence": 0.0, "conduction": 1.13}, "amorphous SiO₂": {"valence": -3.86, "conduction": 3.61}}, "HISS": {"Si": {"valence": 0.0, "conduction": 1.41}, "amorphous SiO₂": {"valence": -4.37, "conduction": 4.17}}, "TASK": {"Si": {"valence": 0.0, "conduction": 1.0}, "amorphous SiO₂": {"valence": -3.68, "conduction": 4.81}}, "r²SCAN": {"Si": {"valence": 0.0, "conduction": 0.76}, "amorphous SiO₂": {"valence": -3.27, "conduction": 3.1}}, "G₀W₀ from HSE06, in the bulk crystal, on HSE06's scale, with no like correction to the defect's levels": {"known_error": "G₀W₀'s edges aren't shown to be better than the hybrids'. It has no vertex terms or vibrations, its gap of Si is 1.41 eV, or 26% over the 1.12 measured at room temperature, and a start from r²SCAN made seven crystals' gaps 6 to 15% narrower.", "Si": {"valence": -0.55, "conduction": 0.86}}}, "binding_energy_eV": {"against a free H atom": {"with both in charge 0": {"HSE06": 5.48, "HISS": 5.51}, "at the valence edge": {"HSE06": 4.55, "HISS": 4.72, "r²SCAN": 4.3}, "at mid-gap": {"HSE06": 3.98, "HISS": 4.02, "r²SCAN": 3.92}, "at the conduction edge": {"HSE06": 3.42, "HISS": 3.31, "r²SCAN": 3.55}}, "against interstitial H, as found at one place 4.5 Å into the amorphous SiO₂": {"at the valence edge, where HSE06 gives that the charge +1": {"HSE06": 2.82, "r²SCAN": 2.85}, "at mid-gap, where HSE06 gives that the charge +1": {"HSE06": 2.82, "r²SCAN": 2.85}, "at the conduction edge, where HSE06 gives that the charge −1": {"HSE06": 2.62, "r²SCAN": 2.65}}}, "reaction_energy_at_mid-gap_eV": {"exchanging atoms with H₂ molecules": {"HSE06": -1.72, "HISS": -1.75, "r²SCAN": -1.59}}, "effect on the gap of Si": {"bare, it has the charge −1 across the gap, as a fixed charge or an ionised acceptor; with the passivant, it is neutral across the gap": ["HSE06", "HISS", "r²SCAN"]}, "lowest_held_charges_as_the_Fermi_level_rises_through_that_gap": {"bare": {"HSE06": ["−1"], "HISS": ["−1"], "TASK": ["−1"], "r²SCAN": ["−1"]}, "passivated": {"HSE06": ["0"], "HISS": ["0"], "r²SCAN": ["0"]}}, "charge_transition_levels_eV": {"bare": {"0/−1": {"HSE06": -0.93, "HISS": -0.79, "TASK": -0.49}}, "passivated": "No deep level was found."}, "agreement_of_the_functionals": {"spread_of_the_binding_energy_at_mid-gap": "0.10 eV, or 3% of HSE06's binding energy", "all_give_the_reaction_with_the_elements_one_sign": true, "all_give_one_effect_on_the_gap": true}, "bare_at_mid-gap_in_HSE06": [{"charge": "−1", "net_spin_moment_mu_B": 0, "atoms": [{"atom": "O129", "bonds_angstrom": {"Si153": 1.573, "Si160": 1.806}, "bond_angles_degrees": [152.9], "iao_charge": -0.93, "iao_charge_in_the_clean_stack": -0.84}], "new_bonds_angstrom": {"O129–Si160": 1.81}, "largest_move_of_a_host_atom_angstrom": {"within 5 Å": 1.13, "beyond": 0.6}, "localised_orbitals": [{"eV": -2.69, "spin": "both", "filling": 1.0, "share_on_the_near_atoms": 0.61, "largest_shares": {"O129": 0.23, "O267": 0.21}}], "included_correction_for_periodic_images_eV": 0.1}], "passivated_in_HSE06": [{"charge": "0", "net_spin_moment_mu_B": 0, "atoms": [{"atom": "O129", "bonds_angstrom": {"H130": 0.958, "Si153": 1.609}, "bond_angles_degrees": [120.0], "iao_charge": -0.84, "iao_charge_in_the_clean_stack": -0.84}, {"atom": "H130", "bonds_angstrom": {"O129": 0.958}, "iao_charge": 0.42, "iao_charge_in_the_clean_stack": 0.42}], "distances_across_the_defect_angstrom": {"O129–H130": 0.96}, "largest_move_of_a_host_atom_angstrom": {"within 5 Å": 0.01, "beyond": 0.0}, "included_correction_for_periodic_images_eV": 0.0, "near_atoms_angstrom": {"O129": [-0.11, 0.31, 0.35], "H130": [0.11, -0.31, -0.35], "Si153": [-1.08, -0.16, 1.55], "O265": [-0.73, -1.66, 2.03], "O247": [0.24, 2.35, -1.6], "O273": [-0.81, -2.11, -1.75], "O244": [-2.63, -0.05, 1.13], "O198": [-0.43, 0.13, -2.91], "O276": [0.66, -2.92, 0.25], "O178": [-0.83, 0.86, 2.79], "Si161": [-0.55, 1.74, -2.87], "Si116": [0.2, -2.95, 1.81], "Si160": [0.32, 3.45, -0.41], "Si174": [-1.26, -1.26, -3.03], "O226": [-0.96, 3.36, 0.56], "Si162": [-0.25, -3.41, -0.99], "O249": [2.56, 1.56, 2.04], "O211": [1.68, 3.39, 0.49], "Si147": [-0.11, 0.52, 4.2]}}], "hydrogen's_vibrations_in_r²SCAN": {"charge": "0", "stretches_with_only_that_bond's_atoms_moving_per_cm": [{"bond": "O129–H130", "length_angstrom": 0.961, "with_H": {"harmonic": 3833, "anharmonic_fundamental": 3664}, "with_D": {"harmonic": 2791, "anharmonic_fundamental": 2700}}], "harmonic_modes_of_its_H_with_all_other_atoms_held_per_cm": [308, 783, 3723], "their_zero_point_energy_eV": {"H": 0.298, "D": 0.211}}, "run_times": ["r²SCAN relaxation in our DFT code, 35 runs (279 to 281 atoms): 58 to 1,765 s each on 16 vCPUs (AMD EPYC, AMD EPYC 9755, Intel Xeon).", "search of the defect's forms with the learned potential PET-MAD, 4 runs (279 to 281 atoms): 348 to 679 s each on 16 vCPUs (AMD EPYC).", "r²SCAN single point with a search for lower states in our DFT code, 6 runs (279 to 281 atoms): 129 to 295 s each on 16 vCPUs (AMD EPYC, Intel Xeon).", "r²SCAN rough single points on the proposed forms in our DFT code, 10 runs (279 to 281 atoms): 46 to 334 s each on 16 vCPUs (AMD EPYC, AMD EPYC 9755, Intel Xeon, Intel Xeon 6975P-C, Intel Xeon Platinum 8259CL).", "HSE06 relaxation in our DFT code, 6 runs (279 to 281 atoms): 286 to 778 s each on 16 vCPUs (AMD EPYC, AMD EPYC 9R45, Intel Xeon).", "HSE06 single point with a search for lower states in our DFT code, 2 runs (279 to 280 atoms): 40 to 75 s each on one H100.", "HSE06 relaxation in our DFT code, 2 runs (279 atoms): 31 to 145 s each on one H200.", "HSE06 single point with a search for lower states in our DFT code (279 atoms): 36 s on one H200.", "HSE06 relaxation in our DFT code, 4 runs (279 atoms): 34 to 104 s each on one H100.", "HISS single point with a search for lower states in our DFT code (279 atoms): 114 s on one H100.", "HISS single point with a search for lower states in our DFT code, 2 runs (279 to 280 atoms): 52 to 61 s each on one H200.", "TASK single point with a search for lower states in our DFT code (279 atoms): 24 s on one H100.", "TASK single point with a search for lower states in our DFT code, 2 runs (279 to 280 atoms): 126 to 146 s each on 16 vCPUs (AMD EPYC).", "relaxations with a learned potential, and not DFT, 7 runs (280 to 281 atoms): 4 to 19 s each on one shared H100.", "HSE06 single point with a search for lower states in our DFT code, 4 runs (280 to 281 atoms): 733 to 3,395 s each on 32 vCPUs (AMD EPYC, Intel Xeon).", "HISS single point with a search for lower states in our DFT code (280 atoms): 1,976 s on 32 vCPUs (Intel Xeon).", "r²SCAN displacements of hydrogen in our DFT code (280 atoms): 497 s on 16 vCPUs (Intel Xeon).", "HSE06 relaxation in our DFT code (281 atoms): 2,543 s on 32 vCPUs (Intel Xeon)."]}